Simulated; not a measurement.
{"material": "amorphous Si₃N₄", "defect": "As in place of N", "method": "These results are calculated by density functional theory, in the hybrid HSE06 unless a key names another functional. The film is modelled by 6 periodic cells, with no surface, which were chosen from 32 for a low energy, a wide gap and few dangling bonds. First learned NEP potentials quenched them from the melt at about 20 K/ps and a chosen density, with springs against gas molecules, and the learned PET-MAD-S 1.6 annealed those. r²SCAN then aged each by keeping whichever of over 100 local disturbances lowered it, and r²SCAN+rVV10 relaxed it to zero stress. Plain r²SCAN then relaxed its atoms once more. Each site is a random N atom of a cell. The film only relaxes about the defect, and isn't melted or annealed with it, so an impurity that was there during growth may be bonded otherwise. Our plane-wave PAW DFT code relaxed each charge at fixed volume and spin, first in r²SCAN (500 eV) from distorted starts and from the neighbouring charges' structures, and then in HSE06 (450 eV) from the best of those, at Γ. Spin–orbit coupling and zero-point motion are left out. Charged cells have Kumagai and Oba's correction, and vertical levels that of Gake et al., both in our own code, with the film's dielectric constants from perturbation theory in r²SCAN, at Γ in one to three of its cells.", "known_error": "In our tests, mostly on vacancies, H and main-group guests in oxides and nitrides, a site's thermodynamic level in HSE06 moved by 0.05 eV in VASP at the same structures (root mean square), by 0.2 in a cell four times as large, and by 0.2 with 60% more starts, which moved a mean of six sites by 0.1. Most hardly moved, and a few by 1 eV or more. Those starts moved HSE06's vertical levels by 0.4 eV, and formation energies in both HSE06 and r²SCAN by 0.2, apart from two sites in Si₃N₄. Where we compared them, HSE06's gaps of such cells lay from about 1.5 eV under measured ones (SiO₂ and AlN) to about 1 over (Nb₂O₅), so whether a level near an edge is in a real film's gap isn't settled.", "check_against_measurements": "We found no measured level of an identified defect in an amorphous nitride. In HSE06, eleven vertical levels in amorphous oxides were 0.9 eV from measured absorption, photoemission and detrapping energies (root mean square), which misses our bar of 0.6, though an absorption also has the attraction that these leave out. The error in a change was 1.2 eV, against 2.1 for predicting none. HSE06's thermodynamic levels in two silicate glasses failed against redox potentials in melts: under 80% of pairs were in order, and changes were worse than predicting none. A melt compensates each charge and these cells don't, and the errors follow the defect's charge, by about 1 eV for each unit.", "warnings": ["Some of these results are doubtful; see the notes after them."], "definitions": "A level is the Fermi level at which two relaxed charges are equal in energy, whatever barrier lies between them. A vertical level keeps the atoms of its first charge, and has no attraction between electron and hole. Each method's edges are its own highest filled and lowest empty levels of the same cell with nothing added. They can be tail states, and they and the film's own traps can lie on the miscoordinated atoms that a fast quench leaves. U is the level at which a charge gains an electron less that at which it loses one. It is given only at sites where every carrier is on or beside the defect, so its mean needn't be the difference of the mean levels. A carrier counts as spread if under about half of it lies in a sphere of 15 atoms' volume. So small a cell can't hold a shallow, hydrogen-like state. A state with no unpaired electron is spin-restricted. Each method has its own state of each charge, which is the lowest that it found, except that one with a spread carrier has to be 0.7 eV lower to count, and one with a carrier trapped elsewhere 0.5 eV. Charges that weren't tried can be lower, as the film itself can trap further carriers. A bond is any contact within 0.45 Å of the covalent radii's sum that no third atom bridges at over 80°. Formation energies have the Fermi level at the method's own valence edge, and exchange atoms with black As and N₂ molecules. They leave out what the glass itself gained, where undoing the defect shows a gain. An atom's spin or share is that in its Voronoi cell.", "charges_tried": ["+1", "0", "−1"], "site": "2 of 6", "place_angstrom": [3.79, 0.19, 2.84], "bonds_of_the_N_that_was_there_in_r2scan": "Si at 1.72, Si at 1.74, Si at 1.75 Å", "the_host_cells_atoms_by_number_of_bonds_in_r2scan": {"N": {"2": 1, "3": 60, "4": 3}, "Si": {"4": 46, "5": 2}}, "structure_before_relaxing_made_from_the_r2scan_host": {"lattice_angstrom": [[10.619, -0.158, -0.106], [-0.158, 10.69, -0.141], [-0.106, -0.141, 10.479]], "positions_angstrom": {"N1": [0.55, 4.46, 7.62], "N2": [4.6, 6.64, 1.6], "N3": [0.06, 0.04, 9.48], "N4": [8.17, 7.61, 5.54], "N5": [5.01, 1.41, 7.91], "N6": [9.99, 6.92, 7.73], "N7": [1.54, 6.43, 2.78], "N8": [5.34, 2.45, 2.53], "N9": [9.63, 4.79, 9.61], "N10": [8.57, 9.39, 0.23], "N11": [2.85, 2.61, 3.83], "N12": [8.96, 4.4, 1.33], "N13": [6.06, 8.9, 1.23], "N14": [9.39, 5.34, 3.94], "N15": [0.97, 1.73, 7.36], "N16": [8.9, 1.53, 7.37], "N17": [7.3, 2.91, 9.3], "N18": [1.65, 4.62, 5.12], "N19": [2.07, 8.1, 8.61], "N20": [0.48, 9.07, 1.73], "N21": [0.34, 3.34, 2.8], "N22": [2.88, 5.61, 7.9], "N23": [4.03, 3.67, 6.18], "N24": [1.42, 6.94, 6.08], "N25": [4.28, 9.87, 5.14], "N26": [3.47, 9.45, 0.34], "N27": [5.15, 1.53, 4.97], "N28": [1.36, 10.52, 4.1], "N29": [-0.05, 8.21, 4.43], "N30": [8.09, 2.64, 3.16], "N31": [10.11, 2.69, 4.92], "N32": [9.4, 1.93, 0.3], "N33": [3.03, 3.09, 8.62], "N34": [6.72, 2.96, 6.47], "N35": [8.3, 8.12, 2.8], "N36": [1.63, 1.11, 1.49], "N37": [6.93, 7.29, 7.66], "N38": [3.98, 5.3, 3.74], "N39": [2.85, 8.22, 4.15], "N40": [4.43, 7.19, 9.51], "N41": [4.89, 9.41, 8.45], "N42": [5.58, 4.73, 8.1], "N43": [5.77, 7.71, 4.06], "N44": [2.2, 6.57, 0.4], "N45": [4.1, 1.62, 0.25], "N46": [9.72, 0.06, 5.54], "N47": [6.36, 5.55, 5.37], "N48": [7.35, 0.08, 9.34], "N49": [6.81, -0.2, 6.52], "N50": [6.74, 5.3, 2.7], "N51": [0.83, 9.57, 6.78], "N52": [9.88, 0.44, 2.74], "N53": [7.0, 0.95, 1.13], "N54": [2.98, 3.95, 1.55], "N55": [4.83, 7.48, 6.45], "N56": [7.17, 5.92, -0.07], "N57": [9.87, 6.99, 0.83], "N58": [8.34, 4.55, 7.32], "N59": [5.41, 4.22, 0.36], "N60": [8.78, 9.35, 7.65], "N61": [2.68, 0.18, 8.81], "N62": [6.59, 10.54, 3.47], "N63": [0.72, 2.88, 10.04], "Si64": [0.19, 9.79, 5.16], "Si65": [4.62, 8.1, 0.63], "Si66": [0.58, 10.62, 2.52], "Si67": [3.36, 0.32, 1.18], "Si68": [1.91, 2.86, 2.38], "Si69": [5.16, 2.37, 6.41], "Si70": [6.01, 0.01, 8.06], "Si71": [3.22, 4.07, 4.69], "Si72": [8.54, 7.73, 7.23], "Si73": [5.89, 0.03, 5.09], "Si74": [6.84, 1.52, 2.72], "Si75": [4.31, 8.19, 5.04], "Si76": [7.69, 1.59, 10.31], "Si77": [8.51, -0.06, 6.72], "Si78": [5.98, 5.63, 1.19], "Si79": [5.6, 5.83, 3.87], "Si80": [3.21, 9.35, 9.07], "Si81": [0.13, 4.29, 4.31], "Si82": [1.45, 7.29, 4.33], "Si83": [6.7, 8.83, 2.92], "Si84": [3.69, 1.57, 9.02], "Si85": [9.71, 1.98, 3.33], "Si86": [8.93, 9.93, 9.21], "Si87": [9.95, 3.58, 0.15], "Si88": [8.23, 4.39, 2.87], "Si89": [1.65, 5.39, 6.66], "Si90": [4.47, 3.08, 1.15], "Si91": [3.94, 4.32, 7.79], "Si92": [1.3, 3.11, 8.44], "Si93": [10.22, 1.64, 6.21], "Si94": [6.99, 10.07, 0.37], "Si95": [4.25, 1.71, 3.57], "Si96": [9.39, 8.5, 1.46], "Si97": [3.05, 5.73, 2.02], "Si98": [9.09, 7.19, 4.14], "Si99": [6.51, 7.19, 5.89], "Si100": [0.37, 1.46, 0.15], "Si101": [1.14, 0.17, 8.07], "Si102": [8.85, 5.76, 0.32], "Si103": [7.93, 2.86, 7.65], "Si104": [2.77, 6.66, 9.3], "Si105": [0.94, 7.31, 1.36], "Si106": [5.31, 7.75, 8.09], "Si107": [6.71, 4.64, 6.7], "Si108": [2.96, 9.94, 4.0], "Si109": [6.38, 4.36, 9.57], "Si110": [0.9, 7.96, 7.35], "Si111": [9.78, 5.19, 8.0], "As112": [3.79, 0.19, 2.84]}}, "gap_in_hse06_ev": 4.48, "gap_in_r2scan_ev": 3.59, "levels": [{"charges": "+1/0", "above_valence_edge_in_hse06_ev": 0.83, "below_conduction_edge_in_hse06_ev": 3.65, "above_valence_edge_in_r2scan_ev": 0.29}, {"charges": "0/−1", "above_valence_edge_in_hse06_ev": 3.83, "below_conduction_edge_in_hse06_ev": 0.65, "above_valence_edge_in_r2scan_ev": 3.14, "notes_on_hse06": ["Here the spin changes on the atoms beside the As, and hardly on the As itself."]}], "vertical_levels": [{"from_charge": "+1", "to_charge": "0", "above_valence_edge_in_hse06_ev": 1.7, "below_conduction_edge_in_hse06_ev": 2.78}, {"from_charge": "0", "to_charge": "+1", "above_valence_edge_in_hse06_ev": 0.06, "below_conduction_edge_in_hse06_ev": 4.42}, {"from_charge": "−1", "to_charge": "0", "above_valence_edge_in_hse06_ev": 2.37, "below_conduction_edge_in_hse06_ev": 2.11}], "u_by_charge_in_hse06_ev": {"0": 3.0}, "states_in_hse06": [{"charge": "+1", "unpaired_electrons": 1, "carriers": "on or beside the defect", "lowest_of_the_charges_tried_at_fermi_levels": "below 0.83 eV", "formation_energy_in_r2scan_ev": 5.34, "correction_included_in_hse06_ev": 0.37, "bonds_of_the_added_As": "Si at 2.21, Si at 2.25, Si at 2.25 Å", "atoms_with_most_spin": [{"atom": "As112", "spin": 0.47}, {"atom": "N62", "spin": 0.25, "from_the_added_atom_angstrom": 2.6, "bonds": "Si at 1.75, Si at 1.84, Si at 1.98 Å"}], "unpaired_electrons_tried_in_either_method": [1], "starts": {"HSE06": 1, "r²SCAN": 11}, "largest_force_ev_per_angstrom": 0.009, "relaxed_positions_of_atoms_that_moved_over_0.15_angstrom": {"N24": [1.19, 6.86, 6.09], "N25": [4.28, 9.82, 5.31], "N26": [3.46, 9.4, 0.15], "N39": [2.79, 8.14, 4.45], "Si67": [3.21, 0.35, 0.71], "Si80": [3.22, 9.29, 8.92], "Si108": [2.87, 9.82, 4.31], "As112": [4.17, -0.22, 2.67]}}, {"charge": "0", "unpaired_electrons": 0, "lowest_of_the_charges_tried_at_fermi_levels": "above 0.83 eV and below 3.83 eV", "formation_energy_in_r2scan_ev": 5.63, "bonds_of_the_added_As": "Si at 2.17, Si at 2.17, Si at 2.24 Å", "unpaired_electrons_tried_in_either_method": [0], "starts": {"HSE06": 1, "r²SCAN": 9}, "largest_force_ev_per_angstrom": 0.012, "relaxed_positions_of_atoms_that_moved_over_0.15_angstrom": {"N24": [1.19, 6.85, 6.09], "N25": [4.29, 9.85, 5.29], "N26": [3.45, 9.42, 0.14], "N39": [2.78, 8.17, 4.47], "Si67": [3.21, 0.35, 0.84], "Si80": [3.22, 9.31, 8.92], "Si108": [2.84, 9.86, 4.28], "As112": [4.17, -0.28, 2.68]}}, {"charge": "−1", "unpaired_electrons": 1, "carriers": "on or beside the defect", "lowest_of_the_charges_tried_at_fermi_levels": "above 3.83 eV", "formation_energy_in_r2scan_ev": 8.77, "correction_included_in_hse06_ev": 0.03, "bonds_of_the_added_As": "Si at 2.17, Si at 2.21, Si at 2.25 Å", "atoms_with_most_spin": [{"atom": "Si67", "spin": 0.5, "from_the_added_atom_angstrom": 2.2, "bonds": "N at 1.80, N at 1.81, N at 2.10, As at 2.21 Å"}, {"atom": "N36", "spin": 0.13, "from_the_added_atom_angstrom": 3.2, "bonds": "Si at 1.80, Si at 1.81, Si at 1.85, Si at 2.10 Å"}], "other_minima": [{"uncorrected_energy_over_this_in_hse06_ev": -0.39, "unpaired_electrons": 1, "carriers": "some trapped elsewhere in the film"}], "unpaired_electrons_tried_in_either_method": [1], "starts": {"HSE06": 2, "r²SCAN": 13}, "largest_force_ev_per_angstrom": 0.02, "relaxed_positions_of_atoms_that_moved_over_0.15_angstrom": {"N24": [1.19, 6.84, 6.09], "N26": [3.62, 9.36, 0.06], "N36": [1.47, 1.31, 1.61], "N39": [2.78, 8.17, 4.48], "N41": [4.94, 9.34, 8.3], "N45": [4.01, 1.66, 0.12], "N61": [2.75, 0.14, 8.6], "Si67": [3.06, 0.25, 0.73], "Si80": [3.27, 9.3, 8.86], "Si108": [2.85, 9.86, 4.26], "As112": [4.09, -0.29, 2.6]}}], "notes_on_the_results": {"warnings": ["In Si₃N₄, in both HSE06 and r²SCAN, a longer search lowered a few sites of defects in place of N by 2 eV or more, as the network rebonded about them, so these formation energies are the least settled."]}}